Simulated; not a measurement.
{"formula": "Ba2MgTeO6", "space_group": "Fm-3m", "property": "lattice thermal conductivity", "of": {"temperature_K": 300}, "method": {"name": "the phonons' Boltzmann equation with three-phonon, four-phonon and isotope scattering, and wave-like tunnelling between branches, on forces from r²SCAN", "program": "The DFT code, phono3py 4.13 and FourPhonon 1.3, with our own scripts for the force constants", "known_error": "In our test of r²SCAN near 300 K on 44 crystals that are bonded in three dimensions, it lay typically 13% above single crystals' measured values and 50% above polycrystals', and one in ten was off by a factor of 2."}, "notes": ["The crystal is taken as perfectly ordered, and any mixing of its elements on one kind of site, as in a solid solution, would usually lower the conductivity, and greatly if their masses differ widely.", "The conductivity is a mean over directions, for the perfect lattice as it is at 0 K, whether or not that survives to this temperature.", "The force constants were fitted to the forces in 52 randomly displaced supercells, with Born charges found by perturbation theory with r²SCAN.", "The strongest bonds set the cubic forces' share, which says little of a loosely held atom.", "The carriers' medians are weighted by the heat that each mode carries, and that of the free path needn't be the product of the other two. These medians follow whichever modes still carry the heat, so more scattering can raise them.", "Branches are counted from the lowest at each wavevector.", "The phonons' mesh has 729 wavevectors, and a listed mode's share of the heat is that of all its equivalent wavevectors together. The modes nearest Γ also stand for the longer waves that the mesh misses, so their shares, and those of the lowest frequencies, depend on the mesh.", "Tunnelling between branches is in the conductivity, and is left out of the shares of the heat and of the medians.", "The grains' walls are taken to scatter every phonon.", "Wavevectors q are in the reciprocal axes of the conventional cell.", "The values leave out spin–orbit coupling.", "The remaining notes are on the crystal's structure and ground state.", "The gap in r²SCAN is typically 20 to 30% too narrow, by our tests."], "structure": {"cell": {"a": 8.138}, "sites": [["Ba", "8c", 0.25, 0.25, 0.25], ["Mg", "4a", 0, 0, 0], ["Te", "4b", 0.5, 0.5, 0.5], ["O", "24e", 0.2617, 0, 0]], "relaxed_in": "r²SCAN", "starting_structure": "a calculated one from the Materials Cloud three-dimensional crystals database, as copied in the data set Massive Atomic Diversity"}, "values": {"conductivity_W_per_m_K": 7.7, "isotopically_pure_conductivity_W_per_m_K": 7.8, "conductivity_in_100_nm_grains_W_per_m_K": 4.8, "frequency_below_which_heat_is_carried_in_100_nm_grains_cm-1": {"50%": 85, "90%": 227}, "percent_of_heat_by_the_lowest_three_branches_in_100_nm_grains": 68, "lattice_thermal_diffusivity_mm2_per_s": 3.1, "isochoric_heat_capacity_MJ_per_m3_K": 2.46, "heat_carriers": {"median_free_path_nm": 53, "median_speed_km_per_s": 3.2, "median_lifetime_ps": 15, "percent_of_heat_capacity_that_carries_half_the_heat": 0.83}, "frequency_below_which_heat_is_carried_cm-1": {"50%": 68, "90%": 186}, "percent_of_heat_by_frequency_cm-1": {"0 to 50": 37, "50 to 100": 39, "100 to 150": 10, "150 to 200": 6, "200 to 250": 2, "250 to 300": 1, "300 to 350": 1, "over 350": 4}, "percent_of_heat_by_branch": {"1": 23, "2": 25, "3": 32, "4": 1, "5": 1, "6": 4, "7 to 30": 15}, "modes_that_carry_the_most_heat": [{"branch": 3, "at": "q = (1/9, 1/9, 1/9)", "equivalent_wavevectors": 8, "frequency_cm-1": 49, "speed_km_per_s": 6.0, "lifetime_ps": 42, "percent_of_heat": 12.4}, {"branch": 3, "at": "q = (2/9, 0, 0)", "equivalent_wavevectors": 6, "frequency_cm-1": 50, "speed_km_per_s": 5.3, "lifetime_ps": 29, "percent_of_heat": 4.8}, {"branch": 3, "at": "q = (1/3, 1/9, 1/9)", "equivalent_wavevectors": 24, "frequency_cm-1": 85, "speed_km_per_s": 4.9, "lifetime_ps": 11, "percent_of_heat": 4.5}, {"branch": 3, "at": "q = (2/9, 2/9, 0)", "equivalent_wavevectors": 12, "frequency_cm-1": 76, "speed_km_per_s": 5.2, "lifetime_ps": 16, "percent_of_heat": 4.1}, {"branch": 2, "at": "q = (2/9, 2/9, 0)", "equivalent_wavevectors": 12, "frequency_cm-1": 49, "speed_km_per_s": 3.5, "lifetime_ps": 33, "percent_of_heat": 4.0}, {"branch": 1, "at": "q = (1/3, 1/9, 1/9)", "equivalent_wavevectors": 24, "frequency_cm-1": 50, "speed_km_per_s": 3.3, "lifetime_ps": 20, "percent_of_heat": 3.8}, {"branch": 2, "at": "q = (1/3, 1/9, 1/9)", "equivalent_wavevectors": 24, "frequency_cm-1": 54, "speed_km_per_s": 3.3, "lifetime_ps": 20, "percent_of_heat": 3.7}, {"branch": 2, "at": "q = (2/9, 0, 0)", "equivalent_wavevectors": 6, "frequency_cm-1": 35, "speed_km_per_s": 3.7, "lifetime_ps": 46, "percent_of_heat": 3.6}], "heat_capacity_weighted_anharmonic_linewidth_percent_of_frequency": 1.8, "cubic_forces_at_classical_thermal_displacements_percent_of_harmonic": 15, "four_phonon_percent_of_heat_carrying_phonons_scattering": 6, "tunnelling_percent_of_conductivity": 3}, "ground_state": {"method": "r²SCAN", "program": "dft", "energy_above_hull_meV_per_atom": 0, "magnetic_order": "none"}, "notes_on_the_results": {"notes": ["The conductivity would be 7% higher without four-phonon scattering, and 1% lower in the relaxation-time approximation.", "Our own correction for the longest sound waves, which phono3py's mesh samples poorly, gives 15% of the conductivity.", "Tunnelling isn't calculated again for the mean values without four-phonon scattering, with one isotope of each element and in grains, but is held at 0.25 W/(m K).", "By the fitted force constants, the lowest optical mode at Γ is 127 cm⁻¹, with 100% of its kinetic energy on Ba; and the lowest mode of the waves that double the cell, at L, is 88 cm⁻¹, moving the atoms mostly across the wavevector, with 66% of its kinetic energy on Ba, 22% on Te and 12% on O.", "A separate calculation of its harmonic spectrum, by frozen waves, found no imaginary mode at its own wavevectors."]}, "run_times": {"this_property": ["Drawing of randomly displaced supercells: 1 s on 4 vCPUs (Intel Xeon).", "r²SCAN single point, 40 runs: from 13 s (30 atoms, 12 k-points) to 47 s (40 atoms, 12 k-points) on 4 vCPUs (AMD EPYC), summing to 16 min.", "r²SCAN single point, 16 runs (50 atoms): from 8 s (9 k-points) to 12 s (12 k-points) on 16 vCPUs (AMD EPYC), summing to 2.5 min.", "r²SCAN DFPT permittivity and Born charges with their ground state (10 atoms, 5×5×5 k-mesh, further k-points of its own for the field's response): 10 s on 4 vCPUs (Intel Xeon 6975P-C).", "phono3py and FourPhonon, phonon Boltzmann transport with three-phonon scattering and randomly sampled four-phonon processes, after a fit of force constants to given forces (10 atoms, 729 three-phonon q-points): 49 s on 16 vCPUs (AMD EPYC).", "Together these used 1.9 vCPU-hours."]}}